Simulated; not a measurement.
{"formula": "CoGe3", "space_group": "Cmce", "property": "orbital make-up of the electronic states", "method": {"name": "r²SCAN, with Löwdin's projections of the states", "program": "our DFT code", "known_error": "In our tests on 61 crystals, our DFT code and VASP agreed within 0.05 eV on a centre and 1 point on a share nine times in ten, but another choice of orbitals often changes a share by 10 to 60% of itself, and typically moves a centre by 0.1 eV, or by 0.3 for an early metal's d and 0.7 for a metal's p."}, "notes": ["Our DFT code projects the states on free atoms' orbitals, made orthogonal by Löwdin's method, and our own script averages over energy, so counts and shares are approximate.", "A shell's centre is the mean energy of the middle 80% of its filled states, over all its element's atoms, and its marks are the means around their 10% and 90% points. Its count includes its share of the bonds, so a formally empty shell has one too.", "Energies are from the Fermi level, and states are counted down to −12 eV, or −17 for Ge 4s and Ge 4p. A shell may have gaps between its marks, so its centre is a mean and needn't be a level. Weight in a distant band can pull a mark far out, and the centre too.", "Densities of states are of both spins, and are converged to about 5%, except beside narrow peaks and in dips. Those at the Fermi level are averaged over about 0.1 eV, so beside a steep edge they take in its tail.", "The rest of the states lies in shells that aren't named, such as most elements' outer s, or in no orbital, as between the atoms. Most metals' empty p shells aren't projected on, so their neighbours' counts and shares take in part of that weight.", "The remaining notes are on the crystal's structure and ground state.", "r²SCAN puts the magnetic metals Cr, Fe and Co too low in energy beside many of their compounds, so one that has been made can seem unstable, most of all where that element is among its competing phases."], "caution": "The crystal's structure or ground state is in some doubt; see the notes after the results.", "values": {"filled_shells": {"Co 3d": {"electrons_per_atom": 8.0, "centre_eV": -2.21, "lower_mark_eV": -4.3, "upper_mark_eV": -0.8}, "Ge 4s": {"electrons_per_atom": 1.4, "centre_eV": -8.9, "lower_mark_eV": -12.3, "upper_mark_eV": -3.6}, "Ge 4p": {"electrons_per_atom": 2.6, "centre_eV": -4.37, "lower_mark_eV": -10.1, "upper_mark_eV": -1.2}}, "states_at_the_fermi_level_per_eV_per_atom": 0.39, "mean_states_per_eV_per_atom_in_ranges_from_the_fermi_level": {"−1.5 to 0 eV": 0.6, "−0.3 to 0 eV": 0.33, "0 to 0.3 eV": 0.45, "0 to 1.5 eV": 0.41}, "shares_at_the_fermi_level_percent": {"Co 3d": 46, "Ge 4p": 36, "Ge 4s": 15, "the rest": 3}, "states_at_the_fermi_level_per_eV_per_atom_of_its_element": {"Co 3d": 0.72, "Ge 4s": 0.076, "Ge 4p": 0.19}}, "structure": {"cell": {"a": 15.558, "b": 5.642, "c": 5.65}, "sites": [["Co", "8d", 0.0823, 0, 0], ["Ge", "8f", 0, 0.155, 0.3451], ["Ge", "16g", 0.1687, 0.2409, 0.7396]], "relaxed_in": "r²SCAN", "starting_structure": "a guess, made by putting other elements into another crystal's structure, and relaxing or resizing it with learned potentials"}, "ground_state": {"method": "r²SCAN", "program": "our DFT code", "energy_above_hull_meV_per_atom": 140, "magnetic_order": "antiferromagnetic", "kind_of_order_is_decided_in_this_method": false}, "notes_on_the_results": {"notes": ["Within 1.5 eV of the Fermi level the density of states, per eV and atom and averaged over about 0.1 eV, is highest (1.05) at the lower end of that range. Within 1.5 eV of the Fermi level it is lowest (0.32) at −0.10 eV.", "The remaining notes are on the crystal's structure and ground state.", "The magnetic order is undecided, since the lowest states are too close to rank with confidence. DFT often gives a metal weak moments that the real one lacks, so this one's may not be real."]}, "run_times": {"this_property": ["Our DFT code, r²SCAN single point with density of states (16 atoms, 7×7×7 k-mesh, 2,028-point k-mesh for the density of states, spin-polarised): 5.8 min on 16 vCPUs (AMD EPYC)."]}}